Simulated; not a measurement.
{"formula": "Sr3Ir2O7", "space_group": "I4/mmm", "property": "band gap", "method": {"name": "HSE06, without phonons or spin–orbit coupling", "program": "dft", "known_error": "In our tests HSE06 left no gap in two magnets that are measured to have one of about 1 eV or more."}, "notes": ["The calculation keeps the crystal's symmetry, so it could miss a gap that needs orbitals or charges to order, or atoms to pair.", "Spin–orbit coupling, which is left out, can open a gap in a partly filled 4d or 5d shell.", "An atomic sphere holds only a third to three quarters of a 4d or 5d ion's spin.", "The remaining notes are on the crystal's structure and ground state.", "Without a U, r²SCAN can turn an insulating oxide or halide with moments into a metal.", "r²SCAN can give a metal moments that are too large, or that the real one lacks, and can choose the wrong order."], "caution": "The crystal's structure or ground state is in some doubt; see the notes after the results.", "structure": {"cell": {"a": 3.925, "c": 20.625}, "sites": [["Sr", "2a", 0, 0, 0], ["Sr", "4e", 0, 0, 0.1849], ["Ir", "4e", 0, 0, 0.4005], ["O", "2b", 0, 0, 0.5], ["O", "4e", 0, 0, 0.3026], ["O", "8g", 0, 0.5, 0.0967]], "relaxed_in": "r²SCAN", "starting_structure": "a calculated one from the Materials Project"}, "values": {"band_gap_eV": 0.0, "sizes_of_the_largest_moments_within_atomic_spheres_μB": {"Ir": 0.48, "O": 0.16}}, "measured": ["Measured: band gap 0.13 eV (single crystal, scanning tunnelling spectroscopy).", "Measured on Sr3Ir2O7 (Ccce): ordered moment 0.36 μB (for Ir).", "Measured on Sr3Ir2O7 (tetragonal Ruddlesden-Popper n=2, Ccce): ordered moment 0.52 μB (for Ir, neutron diffraction)."], "ground_state": {"method": "r²SCAN", "program": "dft", "energy_above_hull_meV_per_atom": 66, "band_gap_eV": 0.0, "band_gap_with_spin_orbit_eV": 0.0, "magnetic_order": "antiferromagnetic", "kind_of_order_is_decided_in_this_method": false}, "notes_on_the_results": {"notes": ["The remaining notes are on the crystal's structure and ground state.", "The crystal's relaxation began in space group C2/m with 12 atoms in the primitive cell, and ended within 0.03 Å of the higher symmetry of space group I4/mmm.", "Another structure of this formula, one from the Materials Project in space group Ccce, lies 36 meV per atom below the crystal.", "The magnetic order is undecided, since the lowest states are too close to rank with confidence.", "Spin–orbit coupling takes the ground state's density of states at the Fermi level from 0.35 to 0.44 per eV per atom.", "The moments vanish in a run with spin–orbit coupling, so the magnetic order that is given may exist only without it."]}, "run_times": {"this_property": ["HSE06 single point with band energies, 2 runs (12 atoms, 147 k-points, bands at 7 k-points, spin-polarised): 72 to 95 s each on 16 vCPUs (AMD EPYC).", "PBEsol+U single point, 4 runs (12 atoms, 25 k-points, spin-polarised): 7 to 12 s each on 4 vCPUs (AMD EPYC), summing to 37 s.", "PBEsol+U search for the lowest filling of the orbitals (12 atoms, 25 k-points, spin-polarised, light settings): 39 s on 4 vCPUs (AMD EPYC).", "Together these used 50 vCPU-minutes."]}}